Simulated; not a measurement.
{"formula": "YScO3", "space_group": "Pnma", "property": "lattice thermal conductivity", "of": {"temperature_K": 300}, "method": {"name": "the phonons' Boltzmann equation with three-phonon, four-phonon and isotope scattering, and wave-like tunnelling between branches, on forces from r²SCAN", "program": "The DFT code, phono3py 4.13 and FourPhonon 1.3, with our own scripts for the force constants", "known_error": "In our test of r²SCAN near 300 K on 44 crystals that are bonded in three dimensions, it lay typically 13% above single crystals' measured values and 50% above polycrystals', and one in ten was off by a factor of 2."}, "notes": ["The crystal is taken as perfectly ordered, and any mixing of its elements on one kind of site, as in a solid solution, would usually lower the conductivity, and greatly if their masses differ widely.", "The conductivity is a mean over directions, for the perfect lattice as it is at 0 K, whether or not that survives to this temperature.", "The force constants were fitted to the forces in 70 randomly displaced supercells, with Born charges found by perturbation theory with r²SCAN.", "The strongest bonds set the cubic forces' share, which says little of a loosely held atom.", "The carriers' medians are weighted by the heat that each mode carries, and that of the free path needn't be the product of the other two. These medians follow whichever modes still carry the heat, so more scattering can raise them.", "Branches are counted from the lowest at each wavevector.", "The phonons' mesh has 315 wavevectors, and a listed mode's share of the heat is that of all its equivalent wavevectors together. The modes nearest Γ also stand for the longer waves that the mesh misses, so their shares, and those of the lowest frequencies, depend on the mesh.", "Tunnelling between branches is in the conductivity, and is left out of the shares of the heat and of the medians. Tunnelling isn't calculated again for any figure in grains, with one isotope or without four-phonon scattering.", "The grains' walls are taken to scatter every phonon.", "Wavevectors q are in the reciprocal axes of the conventional cell.", "The remaining notes are on the crystal's structure and ground state.", "The gap in r²SCAN is typically 20 to 30% too narrow, by our tests."], "values": {"conductivity_W_per_m_K": 3.7, "conductivity_by_axis_W_per_m_K": {"a": 3.8, "b": 3.6, "c": 3.6}, "isotopically_pure_conductivity_W_per_m_K": 3.7, "conductivity_in_100_nm_grains_W_per_m_K": 2.7, "lattice_thermal_diffusivity_mm2_per_s": 1.4, "isochoric_heat_capacity_MJ_per_m3_K": 2.66, "heat_carriers": {"median_free_path_nm": 30, "median_speed_km_per_s": 3.8, "median_lifetime_ps": 6.7, "percent_of_heat_capacity_that_carries_half_the_heat": 0.35}, "frequency_below_which_heat_is_carried_cm-1": {"50%": 69, "90%": 296}, "percent_of_heat_by_frequency_cm-1": {"0 to 50": 25, "50 to 100": 44, "100 to 150": 7, "150 to 200": 5, "200 to 250": 4, "250 to 300": 5, "300 to 350": 2, "350 to 400": 3, "over 400": 4}, "percent_of_heat_by_branch": {"1": 19, "2": 22, "3": 29, "4": 2, "5": 1, "6": 1, "7 to 60": 26}, "modes_that_carry_the_most_heat": [{"branch": 3, "at": "q = (1/7, 0, 0)", "equivalent_wavevectors": 2, "frequency_cm-1": 69, "speed_km_per_s": 7.8, "lifetime_ps": 18, "percent_of_heat": 7.5}, {"branch": 3, "at": "q = (0, 0, 1/9)", "equivalent_wavevectors": 2, "frequency_cm-1": 53, "speed_km_per_s": 7.6, "lifetime_ps": 18, "percent_of_heat": 5.3}, {"branch": 3, "at": "q = (1/7, 1/5, 0)", "equivalent_wavevectors": 4, "frequency_cm-1": 91, "speed_km_per_s": 6.7, "lifetime_ps": 9.2, "percent_of_heat": 4.6}, {"branch": 1, "at": "q = (0, 1/5, 0)", "equivalent_wavevectors": 2, "frequency_cm-1": 34, "speed_km_per_s": 4.0, "lifetime_ps": 41, "percent_of_heat": 4.6}, {"branch": 1, "at": "q = (0, 0, 1/9)", "equivalent_wavevectors": 2, "frequency_cm-1": 27, "speed_km_per_s": 3.9, "lifetime_ps": 49, "percent_of_heat": 3.7}, {"branch": 2, "at": "q = (1/7, 0, 1/9)", "equivalent_wavevectors": 4, "frequency_cm-1": 47, "speed_km_per_s": 4.1, "lifetime_ps": 19, "percent_of_heat": 3.4}, {"branch": 3, "at": "q = (0, 1/5, 0)", "equivalent_wavevectors": 2, "frequency_cm-1": 56, "speed_km_per_s": 5.9, "lifetime_ps": 13, "percent_of_heat": 3.2}, {"branch": 2, "at": "q = (1/7, 0, 0)", "equivalent_wavevectors": 2, "frequency_cm-1": 38, "speed_km_per_s": 4.5, "lifetime_ps": 22, "percent_of_heat": 3.0}], "heat_capacity_weighted_anharmonic_linewidth_percent_of_frequency": 3.4, "cubic_forces_at_classical_thermal_displacements_percent_of_harmonic": 14, "four_phonon_percent_of_heat_carrying_phonons_scattering": 14, "tunnelling_percent_of_conductivity": 16}, "measured": ["Measured on YScO3 (cubic sesquioxide, Ia-3): thermal conductivity 4.1 W/(m K) (single crystal, undoped)."], "structure": {"cell": {"a": 5.712, "b": 7.912, "c": 5.42}, "sites": [["Y", "4c", 0.0631, 0.25, 0.4801], ["Sc", "4a", 0, 0, 0], ["O", "4c", 0.4433, 0.25, 0.6294], ["O", "8d", 0.194, 0.5678, 0.6912]], "relaxed_in": "r²SCAN", "starting_structure": "a calculated one from the Materials Project"}, "ground_state": {"method": "r²SCAN", "program": "dft", "energy_above_hull_meV_per_atom": 15, "magnetic_order": "none"}, "notes_on_the_results": {"notes": ["The conductivity would be 16% higher without four-phonon scattering, and unchanged in the relaxation-time approximation.", "Our own correction for the longest sound waves, which phono3py's mesh samples poorly, gives 17% of the conductivity.", "A separate calculation of its harmonic spectrum, by frozen waves, found no imaginary mode at its own wavevectors."]}, "run_times": {"this_property": ["Drawing of randomly displaced supercells: 1 s on 4 vCPUs (AMD EPYC).", "r²SCAN single point, 68 runs: from 9 s (60 atoms, 2×2×2 k-mesh) to 35 s (100 atoms, 2×2×2 k-mesh) on 16 vCPUs (AMD EPYC), summing to 22 min.", "r²SCAN single point, 6 runs (60 atoms, 6 k-points): 36 to 43 s each on 4 vCPUs (AMD EPYC), summing to 4.1 min.", "r²SCAN DFPT permittivity and Born charges with their ground state (20 atoms, 36 k-points, 144-point k-mesh for the field's response in a reduced basis): 2.4 min on 16 vCPUs (Intel Xeon).", "phono3py and FourPhonon, phonon Boltzmann transport with three-phonon scattering and randomly sampled four-phonon processes, after a fit of force constants to given forces (20 atoms, 315 three-phonon q-points): 4.2 min on 16 vCPUs (AMD EPYC).", "Together these used 8.0 vCPU-hours."]}}